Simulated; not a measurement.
{"subject": "Diffusion of one Mg adatom at a B step (with a triangular microfacet) of Co(0001)", "series": ["Adatoms at a B step (with a triangular microfacet) of Co(0001), in which the adatom changes", "Mg adatoms at a B step (with a triangular microfacet) of metals' close-packed faces, in which the substrate's metal changes"], "substrate": "The cell has Co₁₀₈ and one adatom, in 7.55 × 17.90 Å at 90°, and is 24.6 Å high. It was cut from the hcp crystal (a = 2.516 Å in RPBE, and r²SCAN+rVV10's c/a of 1.626), with close-packed rows along x, and its lowest 54 atoms are held. The slab is the vicinal (1 0 -1 8) face, whose straight steps have no kinks and lie only four or five rows apart. In RPBE the slab's moments of over 0.3 μB are all parallel. The clean slab was relaxed in each semilocal method, also from one random shake, which found nothing lower by over 0.02 eV. No other reconstruction was tried, whatever the real face does.", "method": {"RPBE": "Plane-wave PAW in the DFT code, with a cutoff of 420 eV (the middle of a smooth one), 4 × 2 k-points shifted off Γ, Gaussian smearing of 0.15 eV extrapolated to zero, and a dipole correction. Spin is collinear, with a free moment. Each site and saddle is converged to 0.03 eV/Å on DFT's own forces, and each saddle's DFT curvature along its path is negative or nearly zero, unless a doubt says otherwise. Forces had an SCF tolerance of 1e-6 eV an atom, which is looser than the default. Each energy had the default, and the program's search for lower electronic states. In a magnetic slab that search keeps the order of the slab's moments.", "r²SCAN+rVV10": "Converged in the same way at its own lattice constant (-2.1%), with a cutoff of 510 eV. Its points began at RPBE's, and it had no search of its own for other sites or paths.", "search": "The learned potential PET-OMat-S v1.0.0 and then PET-MAD-S v1.6.0, corrected to this case's 100 RPBE points, proposed the structures. From 16 unlike places it found 4 sites and traced 3 paths between sites, and 1 exchange with one surface atom, of which DFT followed the lowest if it came within about 0.6 eV of the hops. Every energy here is DFT's, but which sites a saddle joins, and the stability of each point in other directions, rest on that corrected potential.", "left_out": "The energies have no zero-point or thermal part, and no spin–orbit coupling. The cell is neutral, and the surface has no defects but those named."}, "known_errors": ["Against 5 measured barriers along steps, r²SCAN+rVV10's median error is 35% (0.27 eV), and against 10 measured Ehrlich–Schwoebel barriers it is 0.15 eV (120% of their mean size), with 0.68 eV the worst. PBEsol's are 39% and 136%, and RPBE's 30% and 98%. Always guessing the median measured value would err by 18% and 0.05 eV (44%), so both miss our marks. It was noticed afterwards that one measured descent probably counts from a trap at the step's brink. Counted so, r²SCAN+rVV10's median error falls to 0.10 eV (85%), which still misses. Real steps have kinks, at which descent can be easier. On flat faces, mostly of metals, r²SCAN+rVV10's barriers have a median error of 26% against 87 measurements, which misses our mark of 20%.", "Against 26 measured adsorption energies of metal atoms, nearly all on metals, r²SCAN+rVV10's median error is 26% (0.53 eV; always guessing the measured median gives 15%), and it binds too strongly in 21. That misses our mark of 10%.", "A harder search from other starts, begun on another potential, was made for 7 random cases of this sort (1 slower one had not ended, and may do worse). It changed none of 27 barriers by over 0.03 eV, and 1 more had a value in only one of the searches. Rearranged structures are only met by chance, and it met one over 0.1 eV below the usual search's lowest in none of those cases.", "In 4 random cases at steps, one more layer with a finer k-mesh and more vacuum changed barriers by a mean of 0.02 eV (4% of their mean size) and at most 0.05 eV, and adsorption energies by a mean of 0.01 eV (1% or less of their mean size) and at most 0.01 eV. It changed one case's Ehrlich–Schwoebel barriers by more, from +0.09 to -0.06 eV by a hop, and from -0.07 to -0.16 by exchange. Wider terraces weren't tried. "], "meanings": "An adsorption energy is from the clean slab and the free atom, and is negative where the atom binds. The terrace's hop runs along the step, between the first and second rows behind the edge's own. A barrier for descending counts from the lowest site at the brink, or from the terrace's if the brink has none. An Ehrlich–Schwoebel barrier is the descent's saddle less that of the terrace's hop. In an exchange the adatom takes the place of an atom of the edge, and pushes it out to the step's foot. Exchange on the terrace and along the foot isn't covered, though on some (100) faces it is the terrace's easier move.", "energies_eV": {"barrier for hopping on the terrace": {"RPBE": 0.032, "r²SCAN+rVV10": 0.048}, "barrier for hopping along the step's foot": {"RPBE": 0.139, "r²SCAN+rVV10": 0.092}, "barrier for descending by a hop": {"RPBE": 0.542, "r²SCAN+rVV10": 0.655}, "Ehrlich–Schwoebel barrier, by a hop": {"RPBE": 0.51, "r²SCAN+rVV10": 0.607}, "barrier for descending by exchange": {"RPBE": 0.733, "r²SCAN+rVV10": 0.603}, "Ehrlich–Schwoebel barrier, by exchange": {"RPBE": 0.701, "r²SCAN+rVV10": 0.554}, "energy at the step's foot, from the terrace": {"RPBE": -0.315, "r²SCAN+rVV10": -0.319}, "adsorption energy at the step's foot": {"RPBE": -1.945, "r²SCAN+rVV10": -2.635}}, "rates_per_second": {"about": "At 25, 100, 250 and 400 °C, for crossing one copy of that saddle from the site that its barrier counts from, by transition-state theory with no tunnelling or recrossing. Every method takes RPBE's prefactors, which treat the adatom alone, on a held slab, as a quantum harmonic oscillator. The prefactors haven't been checked against measurements, and an error of 0.1 eV in a barrier changes a rate 49-fold at 25 °C and 5.6-fold at 400 °C.", "hopping on the terrace": {"prefactor": "1.9e12, 1.9e12, 1.9e12, 1.9e12 (from vibrations of 2.3, 2.4 and 7.0 THz at the site, and 3.0 and 7.1 THz across the saddle)", "RPBE": "5.4e11, 6.9e11, 9.2e11, 1.1e12", "r²SCAN+rVV10": "2.9e11, 4.2e11, 6.4e11, 8.2e11"}, "hopping along the step's foot": {"prefactor": "2.5e12, 2.5e12, 2.5e12, 2.5e12 (from vibrations of 3.0, 4.8 and 6.7 THz at the site, and 5.7 and 6.8 THz across the saddle)", "RPBE": "1.1e10, 3.4e10, 1.2e11, 2.3e11", "r²SCAN+rVV10": "7.1e10, 1.5e11, 3.3e11, 5.2e11"}, "descending by a hop": {"prefactor": "2.8e12, 2.7e12, 2.7e12, 2.7e12 (from vibrations of 2.3, 2.4 and 7.0 THz at the site, and 2.5 and 5.9 THz across the saddle)", "RPBE": "1.9e3, 1.3e5, 1.6e7, 2.4e8", "r²SCAN+rVV10": "2.3e1, 3.9e3, 1.3e6, 3.4e7"}, "descending by exchange": {"prefactor": "1.9e12, 1.9e12, 1.9e12, 1.9e12 (assumed to be that for hopping on the terrace, so these rates may be tenfold off or more)", "RPBE": "7.6e-1, 2.4e2, 1.6e5, 6.1e6", "r²SCAN+rVV10": "1.2e2, 1.3e4, 2.9e6, 5.7e7"}}, "sites_and_saddles_in_RPBE": {"terrace site": {"nearest_neighbours_A": "2 Co at 2.61, 1 Co at 2.63", "distance_beyond_the_edge's_row_A": -2.82, "height_over_the_edge's_row_A": 2.23, "most_displaced_atom_of_the_slab": "Co, by 0.04 Å", "adatom's_Bader_charge_e": 1.01, "adatom's_Hirshfeld_moment_muB_along_the_top_layer's": 0.04, "change_in_the_work_function_eV": -0.53, "atoms_around_the_adatom_A": "Mg 0.00 0.00 0.00; Co 1.28 1.17 -1.95; Co -1.28 1.17 -1.95; Co 0.00 -0.96 -2.45; Co 0.00 3.22 -1.52; Co 2.50 -0.94 -2.41; Co -2.50 -0.94 -2.41"}, "saddle on the terrace": {"energy_over_the_terrace_site_eV": 0.032, "nearest_neighbours_A": "1 Co at 2.54, 1 Co at 2.57, 1 Co at 2.87", "distance_beyond_the_edge's_row_A": -3.3, "height_over_the_edge's_row_A": 2.23, "most_displaced_atom_of_the_slab": "Co, by 0.07 Å", "adatom's_Bader_charge_e": 1.01, "adatom's_Hirshfeld_moment_muB_along_the_top_layer's": 0.05, "change_in_the_work_function_eV": -0.53, "adatom's_rough_share_of_the_motion_along_the_path": 0.92, "atoms_around_the_adatom_A": "Mg 0.00 0.00 0.00; Co 0.43 1.66 -1.87; Co -0.87 -0.50 -2.36; Co 1.65 -0.48 -2.30; Co -2.08 1.59 -1.80; Co 2.92 1.61 -1.82; Co 0.40 -2.60 -2.79; Co -0.85 3.70 -1.42; Co -3.37 -0.48 -2.32; Co 0.41 0.67 -4.10"}, "saddle of the descent by a hop": {"energy_over_the_terrace_site_eV": 0.542, "nearest_neighbours_A": "2 Co at 2.63", "distance_beyond_the_edge's_row_A": 1.2, "height_over_the_edge's_row_A": 1.96, "most_displaced_atom_of_the_slab": "Co, by 0.04 Å", "adatom's_Bader_charge_e": 0.76, "adatom's_Hirshfeld_moment_muB_along_the_top_layer's": 0.06, "change_in_the_work_function_eV": -0.48, "adatom's_rough_share_of_the_motion_along_the_path": 0.99, "atoms_around_the_adatom_A": "Mg 0.00 0.00 0.00; Co 1.26 -0.72 -2.19; Co -1.26 -0.72 -2.19; Co 0.00 -2.81 -2.59; Co 0.00 0.53 -3.83; Co 3.77 -0.71 -2.15"}, "saddle of the descent by exchange": {"energy_over_the_terrace_site_eV": 0.733, "nearest_neighbours_A": "2 Co at 2.60, 1 Co at 2.64, 1 Co at 2.84, 1 Co at 2.86", "distance_beyond_the_edge's_row_A": -0.32, "height_over_the_edge's_row_A": 1.36, "most_displaced_atom_of_the_slab": "Co, by 1.79 Å, with its neighbours 1 Co at 2.26, 1 Co at 2.30, 1 Co at 2.50, 1 Mg at 2.60, 1 Co at 2.60 Å", "adatom's_Bader_charge_e": 1.2, "adatom's_Hirshfeld_moment_muB_along_the_top_layer's": -0.11, "change_in_the_work_function_eV": -0.3, "adatom's_rough_share_of_the_motion_along_the_path": 0.22, "atoms_around_the_adatom_A": "Mg 0.00 0.00 0.00; Co 0.49 2.34 -1.01; Co -1.23 -1.53 -1.70; Co 1.33 -1.52 -1.70; Co -2.50 0.60 -1.21; Co 2.48 0.68 -1.24; Co 0.06 -0.28 -3.38; Co -1.16 1.86 -2.82; Co 1.34 1.84 -3.04; Co 0.06 -3.59 -2.17"}, "site at the step's foot": {"energy_over_the_terrace_site_eV": -0.315, "nearest_neighbours_A": "2 Co at 2.65, 1 Co at 2.72, 2 Co at 2.79", "distance_beyond_the_edge's_row_A": 2.47, "height_over_the_edge's_row_A": 0.26, "most_displaced_atom_of_the_slab": "Co, by 0.05 Å", "adatom's_Bader_charge_e": 1.22, "adatom's_Hirshfeld_moment_muB_along_the_top_layer's": -0.08, "change_in_the_work_function_eV": -0.29, "atoms_around_the_adatom_A": "Mg 0.00 0.00 0.00; Co 1.28 1.02 -2.08; Co -1.28 1.02 -2.08; Co 0.00 -1.10 -2.49; Co 1.26 -2.36 -0.79; Co -1.26 -2.35 -0.79; Co 0.00 3.08 -1.55; Co 2.51 -1.10 -2.45; Co -2.51 -1.10 -2.45"}, "saddle along the step's foot": {"energy_over_the_terrace_site_eV": -0.177, "nearest_neighbours_A": "1 Co at 2.47, 1 Co at 2.56, 2 Co at 2.92", "distance_beyond_the_edge's_row_A": 2.42, "height_over_the_edge's_row_A": 0.28, "most_displaced_atom_of_the_slab": "Co, by 0.16 Å", "adatom's_Bader_charge_e": 1.22, "adatom's_Hirshfeld_moment_muB_along_the_top_layer's": -0.09, "change_in_the_work_function_eV": -0.29, "adatom's_rough_share_of_the_motion_along_the_path": 0.97, "atoms_around_the_adatom_A": "Mg 0.00 0.00 0.00; Co 0.00 1.15 -2.18; Co 0.00 -2.43 -0.81; Co 1.24 -1.03 -2.43; Co -1.24 -1.03 -2.43; Co 2.50 1.05 -2.03; Co -2.50 1.05 -2.03; Co 2.49 -2.28 -0.79; Co -2.49 -2.28 -0.79; Co 1.25 3.17 -1.58; Co -1.26 3.17 -1.58"}}, "clean_surface": {"work_function_eV": {"RPBE": 4.44, "r²SCAN+rVV10": 4.71}, "largest_Hirshfeld_moment_of_an_atom_muB": {"RPBE": 1.9, "r²SCAN+rVV10": 2.01}}, "free_atom": {"moment_muB": {"RPBE": 0.0, "r²SCAN+rVV10": 0.0}}, "run_times": ["r²SCAN+rVV10 relaxation of a bulk metal in the DFT code (2 atoms): 14 s on 8 vCPUs (AMD EPYC).", "r²SCAN+rVV10 relaxation of a clean slab (108 atoms): 947 s on 16 vCPUs (AMD EPYC).", "RPBE relaxation of a bulk metal in the DFT code (2 atoms): 13 s on 8 vCPUs (AMD EPYC).", "RPBE relaxation of a clean slab, 2 runs (108 atoms): 73 to 461 s each on 16 vCPUs (AMD EPYC).", "search for sites and paths on the learned potential PET-OMat-S v1.0.0 (109 atoms): 304 s on 8 vCPUs (Intel Xeon).", "RPBE single points that steer the search in the DFT code, 11 runs (109 atoms): 12 to 26 s each on one H100.", "search for sites and paths on the learned potential PET-OMat-S v1.0.0, corrected to the DFT points so far, 3 runs (109 atoms): 321 to 556 s each on 8 vCPUs (AMD EPYC, Intel Xeon).", "RPBE points that settle a minimum, and its search for lower states, in the DFT code, 5 runs (109 atoms): 37 to 140 s each on one H100.", "RPBE points that settle a saddle, and its search for lower states, in the DFT code, 6 runs (109 atoms): 38 to 240 s each on one H100.", "search for sites and paths on the learned potential PET-MAD-S v1.6.0, corrected to the DFT points so far, 3 runs (109 atoms): 351 to 696 s each on 8 vCPUs (AMD EPYC, Intel Xeon).", "RPBE single point of a clean slab, with the search for lower states, in the DFT code (108 atoms): 435 s on 16 vCPUs (AMD EPYC).", "RPBE states of a free atom in the DFT code (1 atoms): 7 s on 8 vCPUs (AMD EPYC).", "RPBE single points for the adatom's vibrations in the DFT code, 5 runs (109 atoms): 34 to 45 s each on one H100.", "r²SCAN+rVV10 single point of a clean slab, with the search for lower states, in the DFT code (108 atoms): 1,013 s on 16 vCPUs (AMD EPYC).", "r²SCAN+rVV10 states of a free atom in the DFT code (1 atoms): 47 s on 8 vCPUs (AMD EPYC).", "r²SCAN+rVV10 points that settle a saddle, and its search for lower states, in the DFT code, 4 runs (109 atoms): 82 to 98 s each on one H100.", "r²SCAN+rVV10 points that settle a minimum, and its search for lower states, in the DFT code, 2 runs (109 atoms): 58 to 88 s each on one H100."]}